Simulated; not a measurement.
{"formula": "CsTmCdTe3", "space_group": "Cmcm", "property": "relaxed structure and ground state", "method": {"name": "RPBE", "program": "our DFT code", "in_general": "The crystal is relaxed with density functional theory in our DFT code, a plane-wave PAW code, using RPBE, a GGA functional, with spin. DFT starts from a learned potential's guess (PET-MAD or PET-OMat) where that lies near the starting structure, and from the starting structure too where the guess goes far. A few collinear magnetic orders are tried wherever a moment survives, and the relaxation keeps the starting symmetry unless such an order lowers it. All this is at 0 K, for perfectly ordered crystals, without zero-point energy, spin–orbit coupling, a Hubbard U or long-range dispersion forces.", "caveats": ["Tm's empty 4f level may really lie below the conduction band, and narrow the gap.", "Holding 4f in the core can leave false steps in formation energy against La and Lu, which keep it in the valence. We haven't measured them in RPBE. A frozen 4f shell overstates the lanthanides' contraction. In our r²SCAN tests against measured cells, insulators' volumes were typically 2% too large with Pr or Nd and 1 to 2% too small with Dy to Tm, against 0.5% too large with Y, La or Lu.", "Spin–orbit coupling, which is left out, may narrow this gap. In our tests on 257 tellurides, pooled over methods from PBE and r²SCAN to hybrids and G₀W₀, it took 0.2 eV off the gap in the median, and up to 0.6.", "Our PAW files hold the 4f electrons of Tm in the core, as those of a trivalent ion, so its 4f moments and levels are left out unless a method treats that shell by name."]}, "notes": ["Tm is calculated as trivalent, with its 4f electrons held in the core, so their moment and levels are left out. Its PAW file is pslibrary's, regenerated by Quantum ESPRESSO 7.5's atomic code with an added f projector that was set by agreement with VASP.", "Holding 4f in the core can leave false steps in formation energy against La and Lu, which keep it in the valence. We haven't measured them in RPBE. A frozen 4f shell overstates the lanthanides' contraction. In our r²SCAN tests against measured cells, insulators' volumes were typically 2% too large with Pr or Nd and 1 to 2% too small with Dy to Tm, against 0.5% too large with Y, La or Lu. Tm's empty 4f level may really lie below the conduction band, and narrow the gap."], "structure": {"cell": {"a": 4.594, "b": 18.003, "c": 12.028}, "sites": [["Cs", "4c", 0, 0.2479, 0.25], ["Tm", "4a", 0, 0, 0], ["Cd", "4c", 0, 0.5355, 0.25], ["Te", "4c", 0, 0.9369, 0.25], ["Te", "8f", 0, 0.3857, 0.5458]], "relaxed_in": "RPBE", "starting_structure": "a measured one from the Crystallography Open Database", "before_relaxation": {"space_group": "Cmcm", "cell": {"a": 4.457, "b": 16.824, "c": 11.696}, "sites": [["Cs", "4c", 0, 0.2519, 0.25], ["Tm", "4a", 0, 0, 0], ["Cd", "4c", 0, 0.5409, 0.25], ["Te", "4c", 0, 0.9363, 0.25], ["Te", "8f", 0, 0.3774, 0.5439]]}}, "values": {"volume_Å3_per_atom": 41.44, "density_g_per_cm3": 5.32, "formation_energy_eV_per_atom": -1.083, "band_gap_eV": 1.7, "least_direct_gap_eV": 1.7, "magnetic_order_without_4f_moments": "none"}, "measured": ["Measured at an unlisted temperature: a = 4.457 Å, b = 16.824 Å and c = 11.696 Å (Liu et al., Inorganic Chemistry, 2008; COD 4304180). The relaxed volume is 13.4% larger. In the measured cell, the relaxed fractional coordinates put every atom within 0.15 Å of its measured place."], "notes_on_the_results": {"notes": ["Relaxed CsTmCdTe₃: space group Cmcm, 12 atoms in the primitive cell, 41.44 Å³ per atom, 5.32 g/cm³", "Neighbours: Cs has 8 Te (2 at 4.11, 4 at 4.13 and 2 at 4.34 Å). Tm has 6 Te (4 at 3.13 and 2 at 3.21 Å) [TmTe₆ octahedron, angles 86 to 94°]. Cd has 4 Te (2 at 2.84 and 2 at 2.90 Å) [CdTe₄ tetrahedron, angles 105 to 120°]. Te1 has 2 Cd at 2.90 Å (105° apart), 2 Tm at 3.21 Å and 2 Cs at 4.11 Å. Te2 has 1 Cd at 2.84 Å, 2 Tm at 3.13 Å and 3 Cs (2 at 4.13 and 1 at 4.34 Å). The shortest Tm–Cd distance is 3.84 Å.", "Formation energy: −1.083 eV per atom, from bcc Cs (space group Im-3m), hcp Tm (space group P6_3/mmc), hcp Cd (space group P6_3/mmc) and trigonal Te (space group P3_121).", "Magnetism: no moments survive from a start with parallel spins. Tm's 4f moment is left out, since its 4f electrons are held in the core.", "Band gap (RPBE): 1.70 eV, direct, at Γ. Spin–orbit coupling, which is left out, may narrow this gap. In our tests on 257 tellurides, pooled over methods from PBE and r²SCAN to hybrids and G₀W₀, it took 0.2 eV off the gap in the median, and up to 0.6."]}, "run_times": {"this_calculation": ["Our DFT code, RPBE single point (12 atoms, 24 k-points, spin-polarised): 24 s on 4 vCPUs (AMD EPYC).", "Our DFT code, RPBE relaxation (12 atoms, 24 k-points, 11 steps): 1.7 min on 4 vCPUs (AMD EPYC).", "Our DFT code, RPBE relaxation (12 atoms, 80 k-points, 2 steps): 11 s on 16 vCPUs (AMD EPYC).", "Our DFT code, RPBE single point with band energies, 2 runs (12 atoms, 24 k-points): 8 s (bands at 4 k-points) and 21 s (bands at 48 k-points) on 4 vCPUs (AMD EPYC).", "Together these used 13 vCPU-minutes."]}}